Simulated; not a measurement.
{"formula": "Al0.5Ga0.5N", "space_group": "P6_3mc", "property": "random alloy", "of": {"alloy": "Al1-xGaxN", "x": 0.5}, "method": {"name": "r²SCAN on a special quasirandom cell of 120 atoms, at 0 K and without the entropy of mixing; the gap is HSE06's without spin–orbit coupling, self-consistent on one k-point, plus what a dense mesh adds in the end members, and with degenerate band edges averaged", "program": "The DFT code, and icet 4.0 for the arrangement", "known_error": "In our tests on 14 alloys of tetrahedral semiconductors, the gap (with spin–orbit coupling, where that was calculated) was on average 0.2 eV narrower than the measured one (mostly at low temperature); two nitrides' bowing was on average 0.4 eV too small; and six alloys' interaction parameters lay on average 0.03 eV from those fitted to phase diagrams, usually above."}, "notes": ["The distances are means over each shared site's 4 nearest atoms.", "The formation energy is relative to fcc Al, α-Ga and N₂ molecules."], "values": {"band_gap_eV": 4.29, "band_gap_with_spin_orbit_eV": 4.29, "gap_type": "direct", "valence_top_at": "Γ", "conduction_bottom_at": "Γ", "bowing_at_this_x_eV": 0.42, "end_members_gaps_in_this_structure_eV": {"AlN": 5.6, "GaN": 3.2}, "mixing_energy_meV_per_atom": 4.2, "interaction_parameter_eV_per_shared_site": 0.033, "formation_energy_eV_per_atom": -1.138, "density_g_per_cm3": 4.76, "volume_Å3_per_atom": 10.89, "volume_above_vegards_law_percent": 0.1, "mean_nearest_neighbour_distances_Å": {"Al–N": 1.89, "Ga–N": 1.95}}, "structure": {"cell": {"a": 3.143, "c": 5.09}, "sites": [[{"Al": 0.5, "Ga": 0.5}, "2b", "1/3", "2/3", 0], ["N", "2b", "1/3", "2/3", 0.3785]], "relaxed_in": "r²SCAN", "starting_structure": "one between the relaxed AlN and GaN, both begun in the structure of AlN, which is a measured one from the Crystallography Open Database"}, "ground_state": {"method": "r²SCAN", "program": "dft", "energy_above_hull_meV_per_atom": 4}, "notes_on_the_results": {"notes": ["The structure is the supercell's average, in AlN's symmetry, and the atoms lie up to 0.07 Å from its sites. A learned potential took the relaxation's first steps, and DFT finished it.", "Another structure of this formula, one from the Materials Project in space group P3m1, lies 4 meV per atom above the crystal, which counts as a tie, and has nearly the same volume."]}, "run_times": {"this_property": ["r²SCAN single point, 6 runs (4 atoms): from 3 s (240 k-points) to 11 s (320 k-points, spin-polarised) on 4 vCPUs, summing to 37 s.", "r²SCAN relaxation, 2 runs (4 atoms): 9 s (245 k-points, 3 steps) and 13 s (320 k-points, 4 steps) on 4 vCPUs (Intel Xeon).", "r²SCAN relaxation (120 atoms, 2×2×2 k-mesh, 4 steps): 2.9 min on 16 vCPUs (AMD EPYC).", "r²SCAN single point with band energies, 6 runs (4 atoms): from 1 s (30 k-points, bands at 1 k-point) to 8 s (320 k-points, bands at 129 k-points) on 4 vCPUs, summing to 21 s.", "r²SCAN single point with band energies (120 atoms, 1 k-point, bands at 1 k-point): 44 s on 16 vCPUs (Intel Xeon).", "The learned potential PET-MAD, relaxations of the shaken end members, with the choice of their supercell (120 atoms): 29 s on 4 vCPUs (Intel Xeon).", "HSE06 single point with band energies, 4 runs (4 atoms, bands at 1 k-point): from 4 s (30 k-points) to 8 s (245 k-points) on 16 vCPUs (AMD EPYC), summing to 26 s.", "icet and the learned potential PET-MAD, search for a special quasirandom structure, and its relaxation to start DFT from (120 atoms): 25 s on 4 vCPUs (AMD EPYC).", "r²SCAN+SOC single point with band energies, 2 runs (4 atoms, 30 k-points, bands at 1 k-point): 3 to 9 s each on 4 vCPUs.", "HSE06 single point with unfolded bands (120 atoms, 1 k-point, bands at 1 k-point): 11 min on 16 vCPUs (AMD EPYC).", "Together these used 4.3 vCPU-hours.", "Its runs, timed or not, include those on its pure end members."]}}